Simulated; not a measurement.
{"formula": "BaPd2SnS4", "space_group": "I-42m", "property": "optical response and colour of a metal", "method": {"name": "r²SCAN", "program": "dft", "known_error": "In our tests on 21 metals, its reflectance near 633 nm missed the measured one by 4 percentage points in the median, but by 19 to 28 in copper, TiN and AuAl₂, and in an earlier test by 38 in VN."}, "notes": ["The spectrum is that of independent particles, without local fields or spin–orbit coupling. The free electrons' damping isn't calculated, but taken as 0.1 eV. The transitions between bands are smeared by 0.1 eV, and their lifetimes, which would smooth peaks and dips, are left out.", "A reflectance is a flat surface's at normal incidence, and the colour is that of its mirror reflection in daylight. They and ε are means over polarisations. The film is free-standing and has that mean ε, and the sunlight is AM1.5G. The sphere is far smaller than the wavelength, and a value for a range is a mean over photon energy.", "The lowest plasmon is taken as the first energy at which ε₁ rises through zero with an ε₂ under 2, or under 5 if that zero is sharp. The strongest peak of energy loss can lie far higher. Over 8 eV ε₁ often grazes zero, so the plasmon can be many eV wide, and another zero could have counted. Its energy hasn't been tested against measurement."], "values": {"unscreened_plasma_energy_of_free_electrons_eV": 1.73, "least_unscreened_plasma_energy_over_polarisations_eV": 1.22, "polarisation_of_plasmon_and_onset": "across c", "lowest_plasmon_eV": 14.56, "interband_onset_eV": null, "reflectance_percent": {"450 nm": 22, "550 nm": 25, "633 nm": 30, "650 nm": 30}, "permittivity_at_633_nm": {"ε1": 3.3, "ε2": 6.7}, "interband_ε2": {"0.5 eV": 30, "0.75 eV": 17, "1 eV": 7.4, "1.25 eV": 6.1, "1.5 eV": 10, "2 eV": 6.5, "3 eV": 4.4, "5 eV": 5.7}, "colour_CIELAB": {"L*": 59, "a*": 1, "b*": 5, "C*": 5}, "sunlight_absorbed_by_an_opaque_piece_percent": 67, "daylight_through_a_10_nm_film_percent": 58, "width_of_hyperbolic_range_eV": 0.0, "absorption_of_a_small_sphere_in_water_um2_per_um3": {"400 to 700 nm": 16, "700 to 1350 nm": 8.8}, "mean_interband_ε2_from_800_to_2500_nm": 12}, "structure": {"cell": {"a": 6.691, "c": 8.183}, "sites": [["Ba", "2a", 0, 0, 0], ["Pd", "4d", 0, 0.5, 0.25], ["Sn", "2b", 0, 0, 0.5], ["S", "8i", 0.2032, 0.2032, 0.311]], "relaxed_in": "r²SCAN", "starting_structure": "a calculated one from the Alexandria database"}, "ground_state": {"method": "r²SCAN", "program": "dft", "energy_above_hull_meV_per_atom": 111, "magnetic_order": "none"}, "notes_on_the_results": {"notes": ["The free electrons' plasma energy is 1.73 eV (1.9 across c and 1.2 along c). The plasmon is given for light polarised across c, where the crystal conducts best. That polarisation's ε₁ first rises through zero at 1.11 eV, but with an ε₂ of 8.1 that is too damped to count as a plasmon. The lowest zero that is sharp, or has little loss, is the plasmon at 14.56 eV.", "Up to 8 eV, the mean ε₂ of the transitions between bands has local peaks of 10 at 1.5 eV, 7.7 at 4.5 eV and 6.4 at 6.4 eV. For light polarised across c, the ε₂ of the transitions between bands is already over 1 at 0.3 eV, the lowest energy that is looked at, so no onset is given. A clear window, in which it stays under 1 just above the plasmon, is looked for only where the plasmon lies under 5 eV.", "At 633 nm, by axis, ε is 2.4 + 8.7i across c and 5.1 + 2.7i along c. Depending on the polarisation, it reflects 35% across c and 18% along c, a contrast of 17 points.", "Between 0.5 and 5 eV, a small sphere of it in water absorbs with its most prominent peak at 2.64 eV, where its cross-section for each volume is 21 μm² per μm³ and ε is 2.1 + 5.5i for the polarisation that absorbs most. By 5 eV that cross-section has risen further, to 38. The sphere's plasmon needs ε₁ near −3.5 and a small ε₂.", "From 0.3 eV, the lowest energy that is looked at, to 1.11 eV, ε₁ is negative for one polarisation and positive for another. But to count as hyperbolic it has to be larger in size than ε₂ in both, and no such range is 0.05 eV wide. Within that stretch it comes nearest at 0.96 eV, where ε is −5.6 + 12i across c and 4.2 + 2.3i along c."]}, "run_times": {"this_property": ["r²SCAN single point with independent-particle optics (8 atoms, 7×7×7 k-mesh, 110 bands, k·p interpolation between the k-points): 76 s on 4 vCPUs (AMD EPYC)."]}}